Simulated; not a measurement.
{"material": "amorphous B₀.₈Hf₀.₂O₁.₆ on monolayer MoTe₂", "family": "amorphous insulators on monolayer channels", "design": {"channel": "MoTe2", "host": "B", "guest": "Hf", "share": 0.2, "nitrogen": 0}, "what": "one periodic stack of amorphous B₀.₈Hf₀.₂O₁.₆ and monolayer MoTe₂, with two interfaces", "formula": "Hf13Mo12B52H8O108Te24", "method": "A stack is periodic, with one perfect trigonal prismatic sheet of 12 formula units between the two faces of a film of the insulator. The film was melted and quenched alone by the learned potential PET-MAD, with every mass set to 25 u, and four hydrogens on each face, which extra anions balance (two H₂O in an oxide). Restraints kept it within 21 Å, the anions apart, and each hydrogen on an anion near its face. That potential, with D3's dispersion, laid the sheet on the film and set the stack's height. Then r²SCAN+rVV10 relaxed its atoms for up to about eight steps at Γ, and r²SCAN at one other k-point lined up the sheet and the film's middle by the potentials at their atoms. The insulator's edges are medians over 6 cells of the glass alone, which PET-MAD quenched and r²SCAN relaxed. They are from PBE0 with 1/ε∞ of exact exchange, in one snapshot of PET-MAD's zero-point and 300 K vibrations. The sheet is cut from the 2H crystal, as r²SCAN+rVV10 relaxes that. Its edges are the free sheet's in HSE06, each moved as spin–orbit coupling moves r²SCAN's. The code is our DFT code, but for the crystal, the spin–orbit shifts and the glass's ε∞, which are VASP's.", "check_against_measurements": {"summary": "This method failed its check, against 20 barriers for holes by photoemission on MoS₂ and WS₂ of one or more layers. A change of insulator was 1.31 eV off (root mean square), where 0.5 was allowed and predicting no change gives 1.28. The values were 1.0 eV off, and the worst, one each of TiO₂ and ZnO, 2.5 eV. Three changes of channel on silica were 0.95 eV off, against 0.57. Six conduction edges by internal photoemission were from 0.4 eV too low to 1.4 eV too high. These figures are from before hydrogen was tethered to the anions in the melt. The channel's gap, which the barrier for electrons subtracts, is unchecked, as are the density, the permittivity and the bonds.", "properties": {}}, "caveats": ["The barriers rest on the dipoles of the film's faces, which the potential and the assumed amount of hydrogen set, and the standard errors leave that out. The potential feels no long-range field, and nothing keeps a film unpolarised. So a stack's barriers are for the film's middle, between faces whose own can differ by 2 eV. An insulator that is grown on a sheet may meet it quite differently, and its screening of the sheet's gap isn't included.", "A stack has a gap if r²SCAN gives it over 0.3 eV at its one k-point. The others are averaged in, and the mean is unsound if they are the majority.", "By our own rule, a cell is partly crystallised if its cations' strongest Bragg peak is over half a perfect crystal's. Glassy ones have 0.15 to 0.4 of it, and some lie between.", "The hybrid's gaps of these glasses can miss those of real films by about 2 eV either way. Silica's is 9.9 eV against a measured 8.9 (Afanas'ev and Stesmans, 2000).", "The quick quench leaves defects in some films, such as molecules of water, or silicon with under four anions."], "this_stack": {"electron_barrier_ev": 2.364, "hole_barrier_ev": 5.302, "r2scan_gap_at_one_k_point_ev": 1.534}, "mean_of_all_stacks": {"electron_barrier_ev": 2.678, "hole_barrier_ev": 4.985, "percent_with_a_gap": 100.0}, "partly_crystallised": false, "strongest_bragg_peak_of_the_cations": 0.124, "closest_pair_across_without_hydrogen": {"atoms": "Te–B", "angstrom": 3.14}, "hydrogens_on_no_anion": 0, "oxygens_with_two_or_more_hydrogens": 1, "quench_ps": 15.3, "structure_from_learned_potential": {"lattice_angstrom": [[12.271, 0.0, 0.0], [-6.135, 10.627, 0.0], [0.0, 0.0, 27.072]], "sites_fractional": [["Mo", 0.1534, 0.6646, 0.0707], ["Te", 0.8185, 0.3293, 0.0051], ["Te", 0.8203, 0.3319, 0.1371], ["Mo", 0.3202, 0.9979, 0.0699], ["Te", 0.987, 0.6634, 0.0037], ["Te", 0.9862, 0.665, 0.1364], ["Mo", 0.1528, 0.165, 0.069], ["Te", 0.8184, 0.8311, 0.0035], ["Te", 0.8211, 0.8308, 0.1374], ["Mo", 0.3196, 0.4977, 0.0702], ["Te", 0.9835, 0.1634, 0.0044], ["Te", 0.9877, 0.1644, 0.1372], ["Mo", 0.4863, 0.8315, 0.072], ["Te", 0.1528, 0.4973, 0.0042], ["Te", 0.1536, 0.498, 0.1372], ["Mo", 0.4871, 0.3312, 0.0698], ["Te", 0.1533, 0.9974, 0.0032], ["Te", 0.152, 0.9983, 0.1345], ["Mo", 0.6542, 0.6654, 0.0704], ["Te", 0.3209, 0.332, 0.0031], ["Te", 0.319, 0.3298, 0.1352], ["Mo", 0.8193, 0.9968, 0.0713], ["Te", 0.4868, 0.6661, 0.005], ["Te", 0.4866, 0.6632, 0.1371], ["Mo", 0.653, 0.1635, 0.0715], ["Te", 0.3208, 0.8303, 0.0045], ["Te", 0.3184, 0.8323, 0.1377], ["Mo", 0.8203, 0.498, 0.0701], ["Te", 0.4881, 0.1642, 0.0039], ["Te", 0.4852, 0.1643, 0.1369], ["Mo", 0.9853, 0.8303, 0.0693], ["Te", 0.6538, 0.4981, 0.0035], ["Te", 0.6544, 0.4984, 0.1358], ["Mo", 0.9866, 0.3311, 0.071], ["Te", 0.6518, 0.996, 0.0055], ["Te", 0.654, 0.9979, 0.1383], ["O", 0.8088, 0.018, 0.2617], ["B", 0.5735, 0.5554, 0.3245], ["O", 0.0207, 0.8716, 0.2916], ["O", 0.5507, 0.9688, 0.4845], ["B", 0.5452, 0.5935, 0.8525], ["O", 0.9143, 0.3504, 0.3199], ["O", 0.1965, 0.4985, 0.8129], ["O", 0.941, 0.8585, 0.7956], ["O", 0.3081, 0.7438, 0.413], ["O", 0.3241, 0.6833, 0.7657], ["B", 0.082, 0.1181, 0.572], ["O", 0.3612, 0.1476, 0.6266], ["B", 0.7861, 0.9865, 0.3114], ["O", 0.7309, 0.6237, 0.5255], ["O", 0.5869, 0.7697, 0.5625], ["O", 0.0965, 0.0798, 0.3759], ["Hf", 0.0363, 0.7672, 0.7821], ["O", 0.3535, 0.5756, 0.6503], ["O", 0.7459, 0.0252, 0.5171], ["O", 0.1116, 0.9048, 0.6526], ["O", 0.2085, 0.9714, 0.2443], ["O", 0.3653, 0.067, 0.539], ["Hf", 0.9889, 0.6409, 0.5764], ["B", 0.5789, 0.8891, 0.4573], ["O", 0.7986, 0.2799, 0.5835], ["B", 0.847, 0.2661, 0.8941], ["B", 0.8422, 0.737, 0.5255], ["B", 0.1443, 0.3357, 0.3332], ["O", 0.5401, 0.8111, 0.7816], ["O", 0.0641, 0.1504, 0.8804], ["B", 0.7204, 0.68, 0.3875], ["B", 0.1492, 0.1864, 0.7672], ["B", 0.2411, 0.3263, 0.5385], ["B", 0.6339, 0.3162, 0.7694], ["O", 0.2412, 0.7334, 0.3117], ["B", 0.9873, 0.8462, 0.6576], ["O", 0.5935, 0.2957, 0.7213], ["O", 0.5559, 0.7766, 0.4765], ["O", 0.246, 0.4065, 0.5024], ["B", 0.2653, 0.6332, 0.4359], ["O", 0.6065, 0.4017, 0.5329], ["B", 0.7983, 0.0797, 0.8594], ["O", 0.9582, 0.0668, 0.5939], ["B", 0.5258, 0.7111, 0.5186], ["B", 0.8168, 0.3482, 0.8212], ["O", 0.094, 0.8346, 0.3888], ["B", 0.1304, 0.6791, 0.2854], ["O", 0.1304, 0.4393, 0.332], ["O", 0.4649, 0.611, 0.8831], ["Hf", 0.7733, 0.9252, 0.5656], ["O", 0.507, 0.8566, 0.6633], ["B", 0.4274, 0.8018, 0.7733], ["O", 0.9547, 0.7431, 0.5317], ["Hf", 0.764, 0.3718, 0.6334], ["O", 0.615, 0.0812, 0.5628], ["O", 0.9628, 0.5222, 0.6367], ["O", 0.2626, 0.2609, 0.7478], ["Hf", 0.4867, 0.1436, 0.6733], ["O", 0.6282, 0.9103, 0.411], ["O", 0.2276, 0.3754, 0.8895], ["O", 0.3285, 0.378, 0.2632], ["Hf", 0.0832, 0.3408, 0.848], ["O", 0.9154, 0.7174, 0.641], ["Hf", 0.2627, 0.8761, 0.3972], ["O", 0.7371, 0.3533, 0.2834], ["O", 0.5739, 0.342, 0.806], ["B", 0.2419, 0.0899, 0.2609], ["B", 0.7098, 0.5107, 0.5439], ["O", 0.7378, 0.9578, 0.8506], ["O", 0.9469, 0.616, 0.8272], ["O", 0.1226, 0.2347, 0.5532], ["B", 0.2728, 0.7473, 0.5673], ["O", 0.3893, 0.3618, 0.68], ["B", 0.1379, 0.5932, 0.5043], ["O", 0.9525, 0.6831, 0.7223], ["O", 0.883, 0.1913, 0.7393], ["Hf", 0.5242, 0.712, 0.634], ["O", 0.1077, 0.0616, 0.7737], ["O", 0.3285, 0.1479, 0.2975], ["B", 0.7125, 0.1547, 0.5989], ["O", 0.5054, 0.471, 0.8411], ["O", 0.12, 0.2636, 0.2903], ["O", 0.3442, 0.3305, 0.5585], ["O", 0.3371, 0.578, 0.4455], ["B", 0.9833, 0.9787, 0.7814], ["O", 0.8368, 0.7654, 0.3996], ["Hf", 0.4556, 0.2643, 0.5634], ["O", 0.9764, 0.2028, 0.6604], ["O", 0.2176, 0.3952, 0.7], ["Hf", 0.7052, 0.8357, 0.7939], ["B", 0.7913, 0.319, 0.3199], ["O", 0.2911, 0.206, 0.412], ["B", 0.5961, 0.1569, 0.3585], ["O", 0.4629, 0.4027, 0.4432], ["O", 0.5435, 0.5297, 0.2756], ["O", 0.7887, 0.1362, 0.9022], ["Hf", 0.9788, 0.8999, 0.36], ["O", 0.0467, 0.554, 0.2893], ["O", 0.9225, 0.3554, 0.6839], ["O", 0.5572, 0.0431, 0.3801], ["O", 0.6356, 0.5975, 0.4221], ["O", 0.2533, 0.67, 0.5286], ["B", 0.6293, 0.9853, 0.374], ["O", 0.5128, 0.1871, 0.337], ["O", 0.6558, 0.6904, 0.8365], ["O", 0.1889, 0.3055, 0.3737], ["O", 0.2141, 0.8857, 0.7747], ["O", 0.687, 0.9992, 0.3301], ["O", 0.8865, 0.1705, 0.826], ["B", 0.3863, 0.2766, 0.4425], ["B", 0.1887, 0.1956, 0.386], ["O", 0.3156, 0.9928, 0.4545], ["B", 0.8767, 0.6355, 0.6825], ["O", 0.5709, 0.5012, 0.7568], ["O", 0.114, 0.6245, 0.7867], ["O", 0.7858, 0.0865, 0.6119], ["O", 0.3798, 0.7862, 0.5944], ["B", 0.7919, 0.8485, 0.6803], ["B", 0.9274, 0.247, 0.6961], ["O", 0.0312, 0.5476, 0.5305], ["O", 0.6798, 0.6616, 0.338], ["O", 0.3849, 0.053, 0.731], ["O", 0.3348, 0.9786, 0.3367], ["O", 0.8392, 0.8458, 0.5241], ["O", 0.4195, 0.9081, 0.7731], ["B", 0.9275, 0.1469, 0.7782], ["O", 0.9495, 0.4219, 0.8137], ["B", 0.2157, 0.2673, 0.2643], ["B", 0.9089, 0.1286, 0.6225], ["O", 0.5778, 0.3336, 0.6286], ["O", 0.1412, 0.5126, 0.6593], ["O", 0.8552, 0.9515, 0.3374], ["O", 0.9229, 0.8973, 0.6785], ["B", 0.4527, 0.4152, 0.258], ["B", 0.5494, 0.4392, 0.8002], ["O", 0.4086, 0.212, 0.4807], ["Hf", 0.5741, 0.4607, 0.6862], ["B", 0.0169, 0.4639, 0.6604], ["O", 0.721, 0.2434, 0.3583], ["B", 0.6374, 0.031, 0.5216], ["O", 0.137, 0.0487, 0.5699], ["O", 0.7462, 0.3225, 0.7801], ["O", 0.5943, 0.605, 0.6508], ["B", 0.4273, 0.8725, 0.6341], ["O", 0.732, 0.8498, 0.6376], ["B", 0.3413, 0.523, 0.4888], ["O", 0.1028, 0.7508, 0.2547], ["B", 0.0321, 0.4496, 0.3135], ["B", 0.2159, 0.6014, 0.7883], ["Hf", 0.2396, 0.9774, 0.5997], ["B", 0.2422, 0.4944, 0.6696], ["O", 0.9715, 0.341, 0.9025], ["B", 0.293, 0.3431, 0.7083], ["O", 0.1865, 0.7855, 0.5796], ["B", 0.3903, 0.1002, 0.3244], ["O", 0.7968, 0.5088, 0.5771], ["O", 0.0694, 0.2308, 0.7822], ["O", 0.7299, 0.8059, 0.7229], ["O", 0.8943, 0.0152, 0.7749], ["O", 0.1432, 0.5735, 0.4558], ["O", 0.4901, 0.3431, 0.2325], ["B", 0.3579, 0.0809, 0.4886], ["B", 0.0004, 0.5501, 0.8114], ["B", 0.1083, 0.864, 0.2649], ["O", 0.7745, 0.3042, 0.8673], ["O", 0.4968, 0.4669, 0.3589], ["O", 0.6543, 0.17, 0.6462], ["O", 0.4385, 0.5871, 0.5219], ["B", 0.3371, 0.9484, 0.7593], ["O", 0.7716, 0.5214, 0.6814], ["O", 0.3905, 0.9605, 0.6381], ["O", 0.1941, 0.1587, 0.2398], ["B", 0.5308, 0.4906, 0.4079], ["H", 0.885, 0.0184, 0.2531], ["H", 0.5807, 0.3837, 0.2319], ["H", 0.6484, 0.3162, 0.2912], ["H", 0.2973, 0.8182, 0.3002], ["H", 0.0082, 0.1175, 0.9087], ["H", 0.1479, 0.1964, 0.895], ["H", 0.3074, 0.4532, 0.8865], ["H", 0.4971, 0.6985, 0.8905]]}, "structure_after_r2scan": {"lattice_angstrom": [[12.271, 0.0, 0.0], [-6.135, 10.627, 0.0], [0.0, 0.0, 27.072]], "sites_fractional": [["Mo", 0.1354, 0.6451, 0.0701], ["Te", 0.8011, 0.3101, 0.0034], ["Te", 0.8019, 0.3118, 0.1356], ["Mo", 0.3009, 0.9774, 0.0697], ["Te", 0.9702, 0.6457, 0.0026], ["Te", 0.9676, 0.6443, 0.136], ["Mo", 0.1357, 0.1444, 0.0698], ["Te", 0.8018, 0.8124, 0.0029], ["Te", 0.8023, 0.8116, 0.1365], ["Mo", 0.3016, 0.4776, 0.0699], ["Te", 0.968, 0.144, 0.0045], ["Te", 0.9688, 0.1452, 0.1363], ["Mo", 0.4682, 0.8122, 0.0709], ["Te", 0.1366, 0.4796, 0.0035], ["Te", 0.1352, 0.478, 0.1366], ["Mo", 0.4692, 0.3114, 0.0694], ["Te", 0.1351, 0.978, 0.0031], ["Te", 0.134, 0.9773, 0.1361], ["Mo", 0.6365, 0.6464, 0.0695], ["Te", 0.3024, 0.3113, 0.0033], ["Te", 0.3025, 0.3111, 0.1358], ["Mo", 0.8003, 0.977, 0.0702], ["Te", 0.4682, 0.6462, 0.0045], ["Te", 0.4689, 0.6441, 0.1366], ["Mo", 0.6349, 0.143, 0.0695], ["Te", 0.3023, 0.8113, 0.0038], ["Te", 0.3007, 0.8118, 0.1371], ["Mo", 0.8031, 0.4788, 0.0685], ["Te", 0.4682, 0.1439, 0.0031], ["Te", 0.4685, 0.1439, 0.1357], ["Mo", 0.9679, 0.8112, 0.0693], ["Te", 0.6352, 0.479, 0.0026], ["Te", 0.638, 0.4797, 0.1345], ["Mo", 0.9693, 0.3126, 0.0695], ["Te", 0.6331, 0.9752, 0.0035], ["Te", 0.6352, 0.9787, 0.1373], ["O", 0.7706, 0.9977, 0.2674], ["B", 0.5977, 0.5448, 0.3254], ["O", 0.9973, 0.8998, 0.2909], ["O", 0.5391, 0.9696, 0.4892], ["B", 0.5426, 0.5965, 0.8475], ["O", 0.9338, 0.3644, 0.3175], ["O", 0.1971, 0.5004, 0.811], ["O", 0.946, 0.8596, 0.796], ["O", 0.2844, 0.7293, 0.4116], ["O", 0.3214, 0.6814, 0.7609], ["B", 0.0892, 0.1196, 0.5711], ["O", 0.3697, 0.1474, 0.623], ["B", 0.7697, 0.9993, 0.3182], ["O", 0.7378, 0.6206, 0.5234], ["O", 0.5918, 0.7708, 0.5586], ["O", 0.0894, 0.0983, 0.3795], ["Hf", 0.0384, 0.7668, 0.782], ["O", 0.3597, 0.5776, 0.6482], ["O", 0.7389, 0.0223, 0.516], ["O", 0.115, 0.9034, 0.65], ["O", 0.2094, 0.9741, 0.2652], ["O", 0.3671, 0.0591, 0.5365], ["Hf", 0.9944, 0.6451, 0.5777], ["B", 0.5648, 0.8941, 0.4579], ["O", 0.8094, 0.2848, 0.5853], ["B", 0.8481, 0.2678, 0.8929], ["B", 0.8471, 0.7359, 0.5235], ["B", 0.1644, 0.3617, 0.3377], ["O", 0.5388, 0.8079, 0.7754], ["O", 0.057, 0.1503, 0.881], ["B", 0.7292, 0.6811, 0.3903], ["B", 0.1522, 0.1875, 0.7659], ["B", 0.2534, 0.325, 0.5365], ["B", 0.6365, 0.3192, 0.7667], ["O", 0.2405, 0.7805, 0.3144], ["B", 0.9908, 0.8486, 0.6558], ["O", 0.5965, 0.2979, 0.7182], ["O", 0.5453, 0.7803, 0.474], ["O", 0.2541, 0.4037, 0.5008], ["B", 0.2541, 0.6223, 0.4353], ["O", 0.6204, 0.3971, 0.5296], ["B", 0.7967, 0.0821, 0.8558], ["O", 0.9629, 0.0697, 0.5901], ["B", 0.5264, 0.7132, 0.5151], ["B", 0.8169, 0.3468, 0.8192], ["O", 0.0969, 0.8571, 0.3788], ["B", 0.1186, 0.704, 0.2958], ["O", 0.1458, 0.4628, 0.3411], ["O", 0.4623, 0.6124, 0.8781], ["Hf", 0.7773, 0.9258, 0.5621], ["O", 0.5143, 0.8575, 0.6614], ["B", 0.4261, 0.7993, 0.7682], ["O", 0.9605, 0.7437, 0.531], ["Hf", 0.77, 0.3742, 0.6345], ["O", 0.62, 0.0911, 0.5638], ["O", 0.9681, 0.5286, 0.6391], ["O", 0.2646, 0.2608, 0.7449], ["Hf", 0.4914, 0.1435, 0.6718], ["O", 0.607, 0.9224, 0.411], ["O", 0.2329, 0.3722, 0.8839], ["O", 0.355, 0.385, 0.2689], ["Hf", 0.0853, 0.3407, 0.8468], ["O", 0.9162, 0.7194, 0.6403], ["Hf", 0.2549, 0.8717, 0.3923], ["O", 0.752, 0.348, 0.2783], ["O", 0.5786, 0.3504, 0.8021], ["B", 0.2512, 0.0979, 0.2767], ["B", 0.7191, 0.5086, 0.5421], ["O", 0.7318, 0.9604, 0.8453], ["O", 0.9472, 0.6143, 0.8262], ["O", 0.1368, 0.2403, 0.5556], ["B", 0.2783, 0.7458, 0.5661], ["O", 0.3887, 0.3606, 0.6761], ["B", 0.1371, 0.5845, 0.5067], ["O", 0.953, 0.6871, 0.7218], ["O", 0.8858, 0.1843, 0.7345], ["Hf", 0.5292, 0.7128, 0.63], ["O", 0.1119, 0.0632, 0.7739], ["O", 0.3444, 0.1612, 0.3109], ["B", 0.7204, 0.1591, 0.5997], ["O", 0.5004, 0.4745, 0.8341], ["O", 0.1465, 0.3016, 0.2931], ["O", 0.3576, 0.3239, 0.5523], ["O", 0.3343, 0.5756, 0.4438], ["B", 0.9873, 0.9795, 0.7817], ["O", 0.8385, 0.7783, 0.4043], ["Hf", 0.4685, 0.2576, 0.5584], ["O", 0.9834, 0.2098, 0.6555], ["O", 0.222, 0.3996, 0.6988], ["Hf", 0.7047, 0.8384, 0.7906], ["B", 0.8128, 0.3409, 0.3193], ["O", 0.2798, 0.2042, 0.4211], ["B", 0.631, 0.2127, 0.3704], ["O", 0.4705, 0.3979, 0.4435], ["O", 0.5764, 0.5109, 0.277], ["O", 0.7892, 0.1372, 0.8987], ["Hf", 0.9685, 0.9198, 0.362], ["O", 0.0545, 0.581, 0.3074], ["O", 0.9345, 0.3614, 0.6851], ["O", 0.6025, 0.1103, 0.3991], ["O", 0.6414, 0.5978, 0.4243], ["O", 0.2555, 0.6634, 0.529], ["B", 0.6383, 0.0267, 0.383], ["O", 0.5381, 0.2248, 0.3471], ["O", 0.6559, 0.6921, 0.832], ["O", 0.2066, 0.3245, 0.3775], ["O", 0.2154, 0.8874, 0.7729], ["O", 0.6945, 0.0442, 0.3384], ["O", 0.8865, 0.172, 0.8222], ["B", 0.3907, 0.2722, 0.4435], ["B", 0.1892, 0.2085, 0.3911], ["O", 0.3031, 0.9773, 0.454], ["B", 0.8777, 0.6383, 0.682], ["O", 0.5716, 0.5042, 0.7507], ["O", 0.113, 0.624, 0.7839], ["O", 0.7899, 0.0869, 0.6099], ["O", 0.3878, 0.7882, 0.5922], ["B", 0.7963, 0.8519, 0.677], ["B", 0.9352, 0.2493, 0.6934], ["O", 0.0341, 0.5443, 0.5352], ["O", 0.7006, 0.654, 0.3401], ["O", 0.3854, 0.0555, 0.7289], ["O", 0.3798, 0.0072, 0.3497], ["O", 0.8416, 0.8438, 0.5215], ["O", 0.4194, 0.9066, 0.768], ["B", 0.93, 0.1466, 0.776], ["O", 0.9487, 0.4207, 0.81], ["B", 0.2362, 0.2832, 0.2714], ["B", 0.9142, 0.1313, 0.6192], ["O", 0.584, 0.3332, 0.6257], ["O", 0.1497, 0.5217, 0.6585], ["O", 0.8371, 0.9646, 0.3461], ["O", 0.928, 0.903, 0.6751], ["B", 0.4725, 0.4029, 0.2603], ["B", 0.5494, 0.444, 0.7948], ["O", 0.4241, 0.2027, 0.4762], ["Hf", 0.574, 0.46, 0.681], ["B", 0.0249, 0.4707, 0.6612], ["O", 0.7535, 0.3036, 0.3645], ["B", 0.6334, 0.0331, 0.523], ["O", 0.1401, 0.0464, 0.5681], ["O", 0.7448, 0.3187, 0.7779], ["O", 0.5993, 0.605, 0.6446], ["B", 0.4338, 0.8729, 0.6326], ["O", 0.7364, 0.8515, 0.6339], ["B", 0.345, 0.5215, 0.486], ["O", 0.0639, 0.7553, 0.2678], ["B", 0.0472, 0.4708, 0.3217], ["B", 0.215, 0.6006, 0.7854], ["Hf", 0.2451, 0.9774, 0.5975], ["B", 0.2482, 0.4994, 0.6685], ["O", 0.9734, 0.3417, 0.8998], ["B", 0.2948, 0.344, 0.7058], ["O", 0.1932, 0.7852, 0.5784], ["B", 0.4184, 0.126, 0.3365], ["O", 0.8035, 0.5104, 0.5774], ["O", 0.0719, 0.2318, 0.7801], ["O", 0.734, 0.8077, 0.7193], ["O", 0.898, 0.0145, 0.7739], ["O", 0.136, 0.5573, 0.4589], ["O", 0.4893, 0.3184, 0.2334], ["B", 0.3595, 0.0699, 0.4855], ["B", 0.9996, 0.5484, 0.8091], ["B", 0.0871, 0.8776, 0.2743], ["O", 0.7762, 0.3064, 0.8653], ["O", 0.5149, 0.4611, 0.36], ["O", 0.6628, 0.1725, 0.6474], ["O", 0.4444, 0.5875, 0.5185], ["B", 0.3374, 0.9489, 0.7565], ["O", 0.7734, 0.5235, 0.6807], ["O", 0.3956, 0.9595, 0.6374], ["O", 0.2026, 0.164, 0.2548], ["B", 0.5417, 0.4874, 0.409], ["H", 0.827, 0.9695, 0.2563], ["H", 0.577, 0.3516, 0.2254], ["H", 0.6676, 0.3267, 0.2879], ["H", 0.2834, 0.8594, 0.2962], ["H", 0.0025, 0.1245, 0.9102], ["H", 0.1417, 0.1889, 0.8948], ["H", 0.3126, 0.4508, 0.883], ["H", 0.4963, 0.6957, 0.8916]]}, "definitions": "The barrier for holes is the channel's valence edge less the insulator's, and that for electrons is the insulator's conduction edge less the channel's. By our own rule, the glass's valence edge passes over one filled level for every 20 anions, which in oxides usually puts it 0.2 to 0.7 eV under the highest, and with nitrogen can put it further. Its conduction edge passes over up to as many empty levels that are spread over fewer than ten atoms.", "run_times": ["r²SCAN and HSE06 on the channel in our DFT code, 2 runs (3 to 12 atoms): 17 to 235 s each on 16 vCPUs (AMD EPYC, Intel Xeon).", "melt, quench and vibrations of the glass with PET-MAD, 6 runs (117 atoms): 2,475 to 3,810 s each on 4 vCPUs (AMD EPYC).", "r²SCAN relaxation of the glass in our DFT code, 6 runs (117 atoms): 193 to 796 s each on 16 vCPUs (AMD EPYC).", "levels of the glass in our DFT code, once with HSE06 and twice with dielectric-dependent PBE0, 6 runs (117 atoms): 282 to 565 s each on 16 vCPUs (AMD EPYC, Intel Xeon).", "melt and quench of the film with PET-MAD, 16 runs (181 atoms): 1,785 to 5,230 s each on 4 vCPUs (AMD EPYC, Intel Xeon).", "relaxation of the sheet on the film with PET-MAD and D3, 16 runs (217 atoms): 656 to 1,534 s each on 4 vCPUs (AMD EPYC).", "r²SCAN+rVV10 relaxation of the stack in our DFT code, 16 runs (217 atoms): 129 to 228 s each on 16 vCPUs (AMD EPYC, Intel Xeon)."]}